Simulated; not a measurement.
{"formula": "NaCr2Cl6", "space_group": "C2/m", "property": "magnetic ordering temperature, exchange couplings and magnons", "method": {"name": "r²SCAN+U (U = 1 eV on Cr) fit to collinear orders' energies, with a classical Monte Carlo", "program": "The DFT code and UppASD 6.0.2", "known_error": "On oxides and fluorides with a U it was mostly too low, and came within a quarter of the measured ordering temperature for 7 of 9 in our first test but only 1 of 11 in a second, where it gave 0.1 to 2 times the measured one, and it was far too high for a ferromagnetic iodide."}, "notes": ["These values belong to the calculated collinear order, which may well not be the real one, and another order would have others.", "The couplings are from the energies of collinear orders, with the relaxed crystal held. 19 runs were made, in cells of up to 18 atoms. The k-meshes have 90 to 192 points.", "The Curie–Weiss temperature is much rougher than an ordering temperature, and can have the wrong sign where couplings compete.", "A coupling's neighbours are the number of such pairs that an atom of its first site has, on average.", "With the same couplings, quantum spins S would have mean-field and Curie–Weiss temperatures (S + 1)/S times as large as these classical ones.", "With a U the couplings and magnons may still be too strong. Classical spins order too low, which can hide that in the temperature.", "The remaining notes are on the crystal's structure and ground state.", "In our tests on five chlorides and bromides, the gap in r²SCAN with a U was up to 1.5 eV too narrow.", "r²SCAN+U can choose the wrong magnetic order, or give one to a crystal that really has none.", "With a U, an order of the d orbitals can distort a crystal far more than it really does."], "caution": "Some of these results are doubtful; see the notes after them.", "structure": {"cell": {"a": 6.178, "b": 11.111, "c": 6.081, "beta": 90.36}, "sites": [["Na", "2a", 0, 0, 0], ["Cr", "4h", 0, 0.3302, 0.5], ["Cl", "4i", 0.3555, 0, 0.7157], ["Cl", "8j", 0.1878, 0.1816, 0.272]], "relaxed_in": "r²SCAN+U (U = 1 eV on Cr)", "starting_structure": "a calculated one from the Alexandria database"}, "values": {"curie_temperature_K": null, "mean_field_temperature_K": null, "curie_weiss_temperature_K": 203, "model_keeps_the_order": null, "magnon_bandwidth_meV": null, "mean_spins_with_what_they_induce_μB": {"Cr": 3.5}, "chief_couplings": [{"pair": "Cr–Cr", "distance_Å": 3.77, "neighbours": 1, "J_meV": 53.4}, {"pair": "Cr–Cr", "distance_Å": 7.03, "neighbours": 2, "J_meV": -1.4}, {"pair": "Cr–Cr", "distance_Å": 7.24, "neighbours": 2, "J_meV": 0.9}]}, "ground_state": {"method": "r²SCAN+U", "program": "dft", "energy_above_hull_meV_per_atom": 25, "magnetic_order": "ferromagnetic", "kind_of_order_is_decided_in_this_method": false}, "notes_on_the_results": {"notes": ["They are fitted to E = −Σ J e·e over pairs of unit vectors, so a positive J favours parallel spins. There are 8 couplings, out to 7.2 Å, which take in those of longer bonds. Of the couplings, 5 are too small to tell from none, and taken as none. The fit has no separate term for one bond within that reach, at 7.07 Å, so its coupling is either missing or taken in by others. The fit misses the energies by 1.5 meV per spin, where those energies span 59 meV per spin. With only 7 of the couplings it misses by 1.7, so the others may be standing in for something else, and the results are rough. In this method it is a metal, whose couplings can reach much further than these cells show, so the fit is rougher than an insulator's.", "All of one atom's couplings add up to: Cr +52.4 meV.", "Cooled in UppASD, the model ends in another collinear order, 2.7 meV per spin below this order. That gain is 9.4% of the cooled state's energy. In that state the Cr–Cr pairs at 7.03 Å that are parallel in this order have a mean cosine of −1.00. The gain is under twice what the fit misses its own energies by, so it doesn't show which state is really lower.", "In a classical Monte Carlo (UppASD) the cooled state orders at 25 K, against 224 K in mean field. Since that state isn't the collinear order that was calculated, neither of its temperatures is given as a value.", "The remaining notes are on the crystal's structure and ground state.", "The crystal's relaxation began in space group P-31m with 9 atoms in the primitive cell, and didn't keep that symmetry.", "The magnetic order is undecided, since the lowest states are too close to rank with confidence."]}, "run_times": {"this_property": ["r²SCAN+U single point, 19 runs (spin-polarised): from 10 s (9 atoms, 192 k-points) to 58 s (18 atoms, 108 k-points) on 16 vCPUs, summing to 8.4 min.", "UppASD, classical Heisenberg Monte Carlo temperature scan with the model's ground state (2 spins and 5 couplings per cell, supercells of some thousands of spins): 26 s on 16 vCPUs (AMD EPYC).", "Together these used 2.3 vCPU-hours."]}}